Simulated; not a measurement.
{"formula": "Ba3PbF8", "space_group": "I4/mmm", "property": "effective masses", "method": {"name": "r²SCAN without spin–orbit coupling or phonons, as the bare bands' conductivity masses, averaged over each edge's carriers at 300 K", "program": "The DFT code and BoltzTraP2 26.3.1"}, "notes": ["A carrier's mass is the harmonic mean over directions.", "The distance to the next band is the least at one k-point, among the states within 0.1 eV of the edge.", "Spin–orbit coupling on its heavy atoms can change the masses markedly.", "Values are capped at 50 mₑ. A heavier mass is only rough, and the interpolation's noise can make it far too light.", "Coordinates of k are in the reciprocal axes of the conventional cell.", "The remaining notes are on the crystal's structure and ground state.", "Without spin–orbit coupling, the gap in r²SCAN of a halide of Tl or Pb is typically about 10% too narrow.", "With spin–orbit coupling a gap in r²SCAN is usually too narrow, so it needn't be nearer the real one than the gap without."], "caution": "Some of these results are doubtful; see the notes after them.", "values": {"electron_mass_mₑ": 1.4, "electron_masses_by_direction_mₑ": {"in the ab plane": 1.6, "along c": 1.1}, "electron_density_of_states_mass_mₑ": 1.4, "effective_density_of_conduction_states_at_300_K_per_cm3": 4.3e+19, "conduction_bottom_at": "zone-boundary point k = (0, 0, 1)", "distance_to_the_next_conduction_band_eV": 0.4, "hole_mass_mₑ": 4.6, "hole_masses_by_direction_mₑ": {"in the ab plane": 3.1, "along c": "over 50"}, "hole_density_of_states_mass_mₑ": 7.4, "effective_density_of_valence_states_at_300_K_per_cm3": 5e+20, "valence_top_at": "zone-boundary point k = (0.5, 0.5, 0.5)", "distance_to_the_next_valence_band_eV": 1.17}, "structure": {"cell": {"a": 6.127, "c": 12.241}, "sites": [["Ba", "2a", 0, 0, 0], ["Ba", "4d", 0, 0.5, 0.25], ["Pb", "2b", 0, 0, 0.5], ["F", "16m", 0.2444, 0.2444, 0.3775]], "relaxed_in": "r²SCAN", "starting_structure": "a calculated one, made by putting other elements into a structure from the Materials Project or the Crystallography Open Database and relaxing it with the learned potential PET-OMat"}, "ground_state": {"method": "r²SCAN", "program": "dft", "energy_above_hull_meV_per_atom": 5, "magnetic_order": "none"}, "notes_on_the_results": {"notes": ["Holes, whose edge lies at the zone-boundary point k = (0.5, 0.5, 0.5): 3.07 mₑ in the ab plane and 580 along c, with a harmonic mean of 4.59. Their density-of-states mass, with all bands and valleys, is 7.37 mₑ. At the edge's own wavevector, the next band lies 1.34 eV lower. Among the states within 0.1 eV of the edge, that vertical distance falls to about 1.17 eV."], "on_the_method": {"known_error": "We have no test on bands as narrow as its holes', whose masses depend strongly on the functional, and whose real carriers often hop as small polarons."}}, "run_times": {"this_property": ["r²SCAN single point with band energies, 2 runs (12 atoms, 36 k-points): 15 s (bands at 30 k-points) and 20 s (bands at 74 k-points) on 4 vCPUs (Intel Xeon).", "r²SCAN single point with band energies, 3 runs (12 atoms, 36 k-points): from 8 s (bands at 190 k-points) to 9 s (bands at 320 k-points) on 16 vCPUs, summing to 25 s.", "BoltzTraP2, band interpolation and Boltzmann transport (12 atoms, 3 bands, 254 irreducible k-points): 5 s on 4 vCPUs (AMD EPYC).", "Together these used 9.3 vCPU-minutes."]}}